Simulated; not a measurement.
{"formula": "KV5S8", "space_group": "Cm", "property": "a calculation that gave no result", "of": {"calculation": "magnetocrystalline anisotropy", "settings": {"functional": "r2SCAN", "self-consistent": false}}, "method": {"name": "magnetocrystalline anisotropy, for the crystal as relaxed in r²SCAN", "program": "dft"}, "notes": ["The remaining notes are on the crystal's structure and ground state.", "r²SCAN can choose the wrong magnetic order, or give one to a crystal that really has none."], "caution": "The crystal's structure or ground state is in some doubt; see the notes after the results.", "structure": {"cell": {"a": 17.658, "b": 3.504, "c": 8.584, "beta": 105.26}, "sites": [["K", "2a", 0, 0, 0], ["V", "2a", 0.1521, 0, 0.4851], ["V", "2a", 0.2143, 0, 0.8561], ["V", "2a", 0.5082, 0, 0.4981], ["V", "2a", 0.792, 0, 0.1544], ["V", "2a", 0.8456, 0, 0.5263], ["S", "2a", 0.0771, 0, 0.6681], ["S", "2a", 0.2616, 0, 0.3439], ["S", "2a", 0.3403, 0, 0.0163], ["S", "2a", 0.4187, 0, 0.6813], ["S", "2a", 0.5866, 0, 0.3161], ["S", "2a", 0.6655, 0, 0.993], ["S", "2a", 0.7388, 0, 0.6634], ["S", "2a", 0.9266, 0, 0.3447]], "relaxed_in": "r²SCAN", "starting_structure": "a calculated one from the Materials Project"}, "ground_state": {"method": "r²SCAN", "program": "dft", "energy_above_hull_meV_per_atom": 0, "magnetic_order": "ferrimagnetic"}, "notes_on_the_results": {"notes": ["The anisotropy is not settled, since the spins' response to spin–orbit coupling comes out unstable. An unstable response may be the method's fault, or the calculated collinear order may be no minimum.", "The remaining notes are on the crystal's structure and ground state.", "The crystal's relaxation began in space group C2/m with 14 atoms in the primitive cell, and didn't keep that symmetry.", "Against the structure on which the magnetic orders were first compared, the lowest one's relaxation shifts atoms by up to 0.13 Å.", "Calculated moments can open a gap as narrow as this crystal's in one that is really a metal, as r²SCAN's do in TaSe₂, though a real gap may also be wider."]}, "run_times": {"this_calculation": ["r²SCAN single point with force-theorem magnetic anisotropy, stopped by an error, 3 runs (14 atoms, 80 k-points, spin-polarised): 70 s to 2.2 min each on 16 vCPUs (AMD EPYC), summing to 4.9 min."]}}